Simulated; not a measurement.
{"formula": "Tb2GeTaN5", "space_group": "Cmc2_1", "property": "band gap", "method": {"name": "HSE06, without phonons or spin–orbit coupling, but for the values that name the coupling", "program": "our DFT code", "known_error": "In our tests on six semiconductors with 4f electrons in the core, HSE06's gap was narrower than the measured one, mostly an edge of absorption, by 0.35 eV on average and by up to 0.6."}, "notes": ["HSE06's band edges were sought on its k-mesh, at points where the ground state's bands lie at or near their edges, and where its own levels pointed to a narrower gap. So a place that symmetry doesn't fix is usually taken from those bands, and is only rough.", "Real 4f levels can lie within the gap, and absorb light below it.", "Coordinates of k are in the reciprocal axes of the conventional cell.", "The remaining notes are on the crystal's structure and ground state.", "Tb is calculated as trivalent, with its 4f electrons held in the core, so their moment and levels are left out. Its PAW file is pslibrary's, regenerated with an added f projector that was set by agreement with VASP.", "The ground state's values with spin–orbit coupling are our DFT code's without it, plus the changes that VASP finds in r²SCAN, since our DFT code can't add it with our PAW files that hold 4f electrons in the core."], "values": {"band_gap_eV": 1.08, "gap_type": "indirect", "valence_top_at": "Γ", "conduction_bottom_at": "zone-boundary point k = (0, 1, 0)", "least_direct_gap_eV": 1.39, "least_direct_gap_at": "near k = (0, 0.61, 0)", "band_gap_with_spin_orbit_eV": 1.06, "least_direct_gap_with_spin_orbit_eV": 1.37}, "structure": {"cell": {"a": 3.165, "b": 13.633, "c": 10.131}, "sites": [["Tb", "4a", 0, 0.1171, 0], ["Tb", "4a", 0, 0.1302, 0.4295], ["Ge", "4a", 0, 0.4922, 0.2379], ["Ta", "4a", 0, 0.224, 0.7065], ["N", "4a", 0, 0.0574, 0.6656], ["N", "4a", 0, 0.2858, 0.0695], ["N", "4a", 0, 0.2972, 0.3413], ["N", "4a", 0, 0.3695, 0.7031], ["N", "4a", 0, 0.4999, 0.4199]], "relaxed_in": "r²SCAN", "starting_structure": "a calculated one from the Alexandria database"}, "ground_state": {"method": "r²SCAN", "program": "our DFT code", "energy_above_hull_meV_per_atom": 0, "band_gap_eV": 0.57, "band_gap_with_spin_orbit_eV": 0.56, "magnetic_order_without_4f_moments": "none"}, "notes_on_the_results": {"notes": ["The gap with spin–orbit coupling is HSE06's, less the 0.02 eV that the coupling takes from the gap in VASP's r²SCAN on this structure. That is only an estimate. The least direct gap with it is estimated in the same way. The coupling can't be added in our DFT code, since our PAW files with 4f electrons in the core are only scalar-relativistic."]}, "run_times": {"this_property": ["Our DFT code, HSE06 single point with band energies (18 atoms, 80 k-points, bands at 1 k-point): 6.5 min on 16 vCPUs (Intel Xeon)."]}}